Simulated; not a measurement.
{"formula": "VMoO5", "space_group": "Cm", "property": "relaxed structure and formation energy", "method": {"name": "r²SCAN+U (U = 1 eV on V and 2.7 eV on Mo)", "program": "dft", "known_error": "On oxides and halides with a U in our tests, it missed measured formation enthalpies by 0.03 eV per atom and volumes by 1% on average. Its competing phases and elements may have used one too. Put on one zero, their energies agreed within 0.13 meV per atom in nine of ten, but about one magnetic run in fifty ended in another state."}, "notes": ["A learned potential took the relaxation's first steps, and DFT finished it. No distortion of lower symmetry was looked for, except any that an order of spins or orbitals brings, so the crystal may be unstable against one.", "The hull is built from a list of measured and predicted phases of these elements, in the same method. Most of those were relaxed by a learned potential and then loosely by DFT, which in a few left the potential's cell as it was.", "The energies of the metals with a U, and of O₂, F₂ and Cl₂, each have a shift that is fitted to measured formation enthalpies.", "A label such as O1 counts that element's sites, in the structure's order.", "The formation energy is relative to V's fitted energy, Mo's fitted energy and O₂'s fitted energy.", "The relaxed crystal is itself among the listed phases, one from the Materials Project.", "Its gap is called direct or indirect in the zone of the magnetic cell, which is twice as large as the crystal's primitive cell and folds its bands.", "In our tests on six oxides and oxyhalides of Ti or V with one d electron, the gap in r²SCAN with a U was 0.1 to 0.7 eV too narrow in three, but about 0.8 too wide in the three whose measured gaps are only 0.1 to 0.2 eV.", "r²SCAN+U can choose the wrong magnetic order, or give one to a crystal that really has none.", "A U can give moments to a compound with one d electron that really has none, as it does the metal SrVO₃, and VO₂, whose ions really pair."], "caution": "Some of these results are doubtful; see the notes after them.", "structure": {"cell": {"a": 9.396, "b": 3.748, "c": 6.48, "beta": 131.94}, "sites": [["V", "2a", 0, 0, 0], ["Mo", "2a", 0.1272, 0, 0.675], ["O", "2a", 0.0494, 0, 0.3445], ["O", "2a", 0.2147, 0, 0.1134], ["O", "2a", 0.4149, 0, 0.9339], ["O", "2a", 0.6853, 0, 0.7521], ["O", "2a", 0.916, 0, 0.619]], "relaxed_in": "r²SCAN+U (U = 1 eV on V and 2.7 eV on Mo)", "before_relaxation": {"source": "a calculated one from the Materials Project", "space_group": "Cm", "cell": {"a": 9.615, "b": 3.815, "c": 6.525, "beta": 131.11}, "sites": [["V", "2a", 0, 0, 0], ["Mo", "2a", 0.1362, 0, 0.6891], ["O", "2a", 0.0591, 0, 0.3562], ["O", "2a", 0.2132, 0, 0.1054], ["O", "2a", 0.4182, 0, 0.9387], ["O", "2a", 0.6948, 0, 0.7615], ["O", "2a", 0.9219, 0, 0.6207]]}}, "values": {"formation_energy_eV_per_atom": -2.103, "energy_above_hull_meV_per_atom": 64, "band_gap_eV": 1.29, "gap_is_direct": false, "least_direct_gap_eV": 1.33, "density_g_per_cm3": 4.44, "volume_Å3_per_atom": 12.12, "magnetic_order": "antiferromagnetic", "kind_of_order_is_decided_in_this_method": true, "net_moment_μB_per_formula_unit": 0.0, "dimensions_of_bonding": 3, "is_polar": true, "nearest_neighbours_Å": {"V–O": 1.62, "Mo–O": 1.74}, "neighbours": {"V": "6 O (1 at 1.62 and 5 at 1.95 to 2.23 Å) [VO₆ octahedron, uneven bonds, angles 72 to 107°]", "Mo": "6 O (5 at 1.74 to 2.01 and 1 at 2.37 Å) [MoO₆ octahedron, uneven bonds, angles 72 to 105°]", "O1 and O5": "1 Mo at 1.74 to 1.76 Å and 1 V at 1.95 to 2.03 Å (Mo–O–V 106 to 172°)", "O2": "1 V at 1.62 Å and 1 Mo at 2.37 Å (V–O–Mo 97°)", "O3": "2 V at 1.97 Å and 1 Mo at 2.01 Å", "O4": "2 Mo at 1.92 Å (154° apart) and 1 V at 2.23 Å"}, "shortest_distances_of_other_pairs_Å": {"V–Mo": 3.04, "V–V": 3.75, "Mo–Mo": 3.75}, "lowest_mixture_of_other_formulas": [{"formula": "Mo9O26", "space_group": "P2/c", "share_of_atoms": 0.556, "formation_energy_eV_per_atom": -1.916, "structure_is_from": "the Materials Project"}, {"formula": "V6O13", "space_group": "C2/m", "share_of_atoms": 0.302, "formation_energy_eV_per_atom": -2.405, "structure_is_from": "the Materials Project"}, {"formula": "VO2", "space_group": "P2_1/c", "share_of_atoms": 0.143, "formation_energy_eV_per_atom": -2.465, "structure_is_from": "our own calculations"}], "energy_above_that_mixture_meV_per_atom": 39}, "measured": ["Measured on VMoO5 (P4/n): band gap 1.6 eV (photoacoustic spectroscopy).", "Measured on VOMoO4 (P4/n): optical gap 0.9 eV (direct allowed plot, lower of two edges, photoacoustic spectroscopy).", "Measured on VMoO5 (P4/n): volume 13.30 Å³/atom (diffraction)."], "notes_on_the_results": {"notes": ["Through its 6 O, V shares edges with 3 Mo, and corners with 2 V (V–O–V 144°) and 1 Mo. Through its 6 O, Mo shares edges with 3 V, and corners with 1 V and 2 Mo (Mo–O–Mo 154°).", "The crystal lies 64 meV per atom above another structure of this formula, one from our own calculations in space group P4/n. That structure has a formation energy of −2.167 eV per atom and 13.1 Å³ per atom, and is listed with 14 atoms in its primitive cell. On its own mesh of k-points, that structure's gap is 1.6 eV in r²SCAN+U (a full calculation may find another magnetic order, and a gap that differs by about 1 eV).", "Another structure of this formula, one from the Materials Project in space group P4/n, lies 45 meV per atom below the crystal.", "Occupations of the d shells' natural orbitals, out of 1 for each spin, with U = 2.7 eV on Mo and 1 eV on V: V, majority 0.91, 0.38, 0.30, 0.25 × 2 and minority 0.33, 0.24 × 2, 0.21, 0.11; Mo, majority 0.44, 0.42, 0.39, 0.38, 0.37 and minority 0.41, 0.39, 0.38, 0.37, 0.31.", "The electrons with a U may settle in several states, and this is the lowest that a search found in this cell."]}, "run_times": {"relaxation_and_ground_state": ["The learned potential PET-OMat, first guess at the structure, which DFT may not use (7 atoms): 10 s on 4 vCPUs (AMD EPYC).", "r²SCAN+U single point, 12 runs: from 7 s (7 atoms, 240 k-points, light settings) to 25 s (7 atoms, 480 k-points, spin-polarised) on 4 vCPUs (AMD EPYC), summing to 2.8 min.", "r²SCAN+U single point, 10 runs (spin-polarised): from 10 s (14 atoms, 120 k-points, light settings) to 26 s (14 atoms, 270 k-points) on 16 vCPUs (AMD EPYC), summing to 2.8 min.", "r²SCAN+U search for the lowest filling of the orbitals, 2 runs (spin-polarised, light settings): 7 s (7 atoms, 30 k-points) and 7 s (14 atoms, 18 k-points) on 4 vCPUs (AMD EPYC).", "r²SCAN+U relaxation, 3 runs: from 9 s (7 atoms, 480 k-points, 2 steps) to 21 s (14 atoms, 60 k-points, spin-polarised, 8 steps) on 16 vCPUs (AMD EPYC), summing to 44 s.", "r²SCAN+U relaxation (7 atoms, 240 k-points, 10 steps): 18 s on 4 vCPUs (AMD EPYC).", "r²SCAN+U single point with band energies, 3 runs (14 atoms, 270 k-points, spin-polarised): from 20 s (bands at 15 k-points) to 26 s (bands at 198 k-points) on 16 vCPUs (AMD EPYC), summing to 67 s.", "Together these used 88 vCPU-minutes."]}}